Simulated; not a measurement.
{"formula": "C7H11KO9S", "space_group": "P-1", "property": "orbital make-up of the electronic states", "method": {"name": "r²SCAN+rVV10, with Löwdin's projections of the states", "program": "our DFT code", "known_error": "In our tests on 61 crystals, our DFT code and VASP agreed within 0.05 eV on a centre and 1 point on a share nine times in ten, but another choice of orbitals often changes a share by 10 to 60% of itself, and typically moves a centre by 0.1 eV, or by 0.3 for an early metal's d and 0.7 for a metal's p."}, "notes": ["Our DFT code projects the states on free atoms' orbitals, made orthogonal by Löwdin's method, and our own script averages over energy, so counts and shares are approximate.", "A shell's centre is the mean energy of the middle 80% of its filled states, over all its element's atoms, and its marks are the means around their 10% and 90% points. Its count includes its share of the bonds, so a formally empty shell has one too.", "Energies are from the valence-band top, and states are counted down to −12 eV, or −17 for K 3p. A shell may have gaps between its marks, so its centre is a mean and needn't be a level. Weight in a distant band can pull a mark far out, and the centre too.", "The shares of the highest filled and the lowest empty state are means over any states that are degenerate with them. Those within 0.3 eV can differ, since a flatter band nearby can outweigh that state.", "The rest of the states lies in shells that aren't named, such as most elements' outer s, or in no orbital, as between the atoms. Most metals' empty p shells aren't projected on, so their neighbours' counts and shares take in part of that weight.", "The remaining notes are on the crystal's structure and ground state.", "The gap in r²SCAN+rVV10 is typically 20 to 30% too narrow, by our tests."], "caution": "Some of these results are doubtful; see the notes after them.", "structure": {"cell": {"a": 7.051, "b": 7.157, "c": 11.716, "alpha": 85.54, "beta": 81.96, "gamma": 72.29}, "sites": [["K", "2i", 0.2234, 0.0622, 0.0978], ["H", "2i", 0.1514, 0.8019, 0.6536], ["H", "2i", 0.2154, 0.2413, 0.616], ["H", "2i", 0.1837, 0.7357, 0.9451], ["H", "2i", 0.2203, 0.6167, 0.8346], ["H", "2i", 0.3982, 0.5731, 0.2294], ["H", "2i", 0.3651, 0.1074, 0.7789], ["H", "2i", 0.4204, 0.0985, 0.3465], ["H", "2i", 0.3669, 0.8889, 0.8049], ["H", "2i", 0.3797, 0.3188, 0.9163], ["H", "2i", 0.5083, 0.6296, 0.4122], ["H", "2i", 0.4406, 0.3552, 0.0306], ["C", "2i", 0.0035, 0.7608, 0.4923], ["C", "2i", 0.0571, 0.2693, 0.6113], ["C", "2i", 0.0838, 0.6652, 0.2946], ["C", "2i", 0.1433, 0.1713, 0.4068], ["C", "2i", 0.2098, 0.7258, 0.5005], ["C", "2i", 0.2886, 0.6278, 0.3029], ["C", "2i", 0.3507, 0.6589, 0.4044], ["O", "2i", 0.0105, 0.8064, 0.0871], ["O", "2i", 0.0901, 0.1399, 0.3154], ["O", "2i", 0.143, 0.453, 0.1152], ["O", "2i", 0.2025, 0.3743, 0.8072], ["O", "2i", 0.2322, 0.7363, 0.8632], ["O", "2i", 0.2744, 0.7535, 0.5975], ["O", "2i", 0.3307, 0.1462, 0.4202], ["O", "2i", 0.4522, 0.9729, 0.7754], ["O", "2i", 0.488, 0.2735, 0.9644], ["S", "2i", 0.0064, 0.6336, 0.1627]], "relaxed_in": "r²SCAN+rVV10", "starting_structure": "a measured one from the Crystallography Open Database"}, "values": {"filled_shells": {"K 3p": {"electrons_per_atom": 6.0, "centre_eV": -11.33, "lower_mark_eV": -11.5, "upper_mark_eV": -11.1}, "H 1s": {"electrons_per_atom": 0.5, "centre_eV": -6.82, "lower_mark_eV": -9.8, "upper_mark_eV": -3.7}, "C 2p": {"electrons_per_atom": 2.7, "centre_eV": -5.02, "lower_mark_eV": -10.0, "upper_mark_eV": -0.8}, "O 2p": {"electrons_per_atom": 4.9, "centre_eV": -3.95, "lower_mark_eV": -8.0, "upper_mark_eV": -1.5}, "S 3p": {"electrons_per_atom": 1.5, "centre_eV": -7.0, "lower_mark_eV": -10.4, "upper_mark_eV": -4.7}}, "shares_within_0.3_eV_of_the_valence_band_top_percent": {"C 2p": 64, "O 2p": 34, "the rest": 1}, "shares_within_0.3_eV_of_the_conduction_band_bottom_percent": {"C 2p": 77, "O 2p": 18, "the rest": 4}, "shares_of_the_highest_filled_state_percent": {"C 2p": 67, "O 2p": 32, "the rest": 1}, "shares_of_the_lowest_empty_state_percent": {"C 2p": 74, "O 2p": 21, "the rest": 5}}, "ground_state": {"method": "r²SCAN+rVV10", "program": "our DFT code", "energy_above_hull_meV_per_atom": 108, "magnetic_order": "none"}, "notes_on_the_results": {"notes": ["What a shell has below the lowest energy that is counted, as in the 2s bands of N, O and F, is left out, so its count can be short. That limit may run through a band here, so the marks and centres of S 3p may depend on it.", "The highest energy at which K 3p holds most of the states is −11.21 eV, and the next band begins 0.05 eV above that.", "The remaining notes are on the crystal's structure and ground state.", "Its volume ends 8% smaller than in the measured structure from which it began."]}, "run_times": {"this_property": ["Our DFT code, r²SCAN+rVV10 single point with density of states (58 atoms, 48 k-points, 360-point k-mesh for the density of states): 2.4 min on 16 vCPUs (AMD EPYC)."]}}